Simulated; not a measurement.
{"formula": "Ca2Au2AsP", "space_group": "P-6m2", "property": "Mössbauer parameters", "of": {"nucleus": "197Au"}, "method": {"name": "r²SCAN", "program": "dft", "known_error": "Those of linear gold(I) were 11 to 38% too small, and those of square-planar gold(III) up to 1.9 mm/s off, most of all where the measured one is near zero."}, "notes": ["Spin–orbit coupling is left out, which can move the gradients at and beside Au. In our tests it moved some heavy elements' by next to nothing, and Bi's in Bi₂Se₃ by over half.", "The line was fitted to shifts from −1.47 to +2.45 mm/s, so one outside that range may be further off."], "values": {"sites": {"Au1": {"isomer_shift_mm_per_s": null, "quadrupole_splitting_mm_per_s": 4.88, "Vzz_1e21_V_per_m2": 46.0, "asymmetry": 0, "Vzz_axis": "along c"}, "Au2": {"isomer_shift_mm_per_s": null, "quadrupole_splitting_mm_per_s": 5.03, "Vzz_1e21_V_per_m2": 47.5, "asymmetry": 0, "Vzz_axis": "along c"}}}, "structure": {"cell": {"a": 4.342, "c": 7.943}, "sites": [["Ca", "2g", 0, 0, 0.2454], ["Au", "1c", "1/3", "2/3", 0], ["Au", "1f", "2/3", "1/3", 0.5], ["As", "1d", "1/3", "2/3", 0.5], ["P", "1e", "2/3", "1/3", 0]], "relaxed_in": "r²SCAN", "starting_structure": "a calculated one from the Open Quantum Materials Database"}, "ground_state": {"method": "r²SCAN", "program": "dft", "energy_above_hull_meV_per_atom": 9, "magnetic_order": "none"}, "notes_on_the_results": {"notes": ["The parameters are for atoms at rest. Velocities are for the γ ray of 77.3 keV. The splitting has the sign of eQVzz, for the ground level's tabulated quadrupole moment Q of +547 mb (Stone, IAEA, INDC(NDS)-0833, 2021). A site's number counts its element's sites in the structure's order.", "At Au1 the isomer shift comes out as +3.14 mm/s.", "At Au2 the isomer shift comes out as +3.44 mm/s.", "By Löwdin's projections in the DFT code, Au1's d orbitals hold 9.63 electrons, and dxy + dx²−y² − (dxz + dyz)/2 − dz² is −0.07, with z along the axis of Vzz; Au2's d orbitals hold 9.64 electrons, and dxy + dx²−y² − (dxz + dyz)/2 − dz² is −0.06, with z along the axis of Vzz. These counts move charge from anions to cations, so they compare only between sites with like neighbours, and to about 0.03 electron. A positive imbalance makes Vzz more positive, but uneven p orbitals, which aren't counted, often outweigh it.", "The isomer shift is against a source in Pt, from the density at the nucleus by a straight line that is fitted to the measured shifts of 12 sites. It misses those by nearly a fifth of their range, so the shift isn't given as a value."]}, "run_times": {"this_property": ["r²SCAN single point with electric field gradients (6 atoms, 3,971 k-points): 1.9 min on 4 vCPUs (Intel Xeon).", "r²SCAN single point with electric field gradients on a coarser k-mesh as a check (6 atoms, 1,800 k-points): 55 s on 4 vCPUs (Intel Xeon).", "r²SCAN single point (6 atoms, 1,008 k-points): 18 s on 4 vCPUs (AMD EPYC).", "Together these used 12 vCPU-minutes."]}}